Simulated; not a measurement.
{"formula": "Nb2O5", "space_group": "P2_1/m", "property": "one free layer's structure and bands, and the energy to peel it off the crystal", "method": {"name": "r²SCAN+rVV10, with HSE06 for the gap that is marked so", "program": "dft", "known_error": "In our tests its exfoliation energies lay within the wide scatter of measurements for three crystals and 35% under the one measurement for a fourth, the gaps of 11 monolayers were on average a fifth narrower than tunnelling spectra give on a substrate (which itself narrows them), and the ionisation energies of three dichalcogenides were within 0.15 eV of the usual values on a substrate, so that with the narrow gaps their affinities came out 0.4 to 0.6 eV too large, while wide-gap BN's ionisation energy was 1.5 eV too small. Those tests were all without HSE06."}, "notes": ["X lies along the layer's a, and Y along its b.", "The layer's values leave out spin–orbit coupling.", "The shortest contact between the crystal's layers is O–O.", "The layer was relaxed with about 14 Å of vacuum between its images, keeping its symmetry, and wasn't tested for distortions or unstable vibrations. Its cell is converged to about 0.3% by its stress, with any steps made between relaxations in fixed cells.", "The space group and the ground state are the bulk crystal's, as are the sizes of the errors in the later notes, though their warnings about the method hold for the layer too.", "The remaining notes are on the crystal's structure and ground state.", "In a wide-gap oxide of Ti, V, Nb, Ta, Mo or W, the gap in r²SCAN+rVV10 is typically 0 to 15% below the measured edge of absorption, by our tests."], "caution": "Some of these results are doubtful; see the notes after them.", "values": {"exfoliation_energy_meV_per_Å2": 39.9, "exfoliation_energy_meV_per_atom": 72, "layer_band_gap_eV": 3.32, "layer_gap_is_direct": null, "layer_least_direct_gap_eV": 3.35, "layer_least_direct_gap_at": "Γ", "layer_band_gap_hse06_eV": 4.4, "layer_ionisation_energy_eV": 9.68, "layer_electron_affinity_eV": 6.35, "layer_magnetic_order": "none", "layer_thickness_between_outermost_nuclei_Å": 7.6, "layer_strain_when_freed_percent": {"least": -0.3, "greatest": 0.2}, "layer_spacing_in_the_crystal_Å": 6.84, "shortest_contact_between_layers_Å": 2.82}, "structure": {"free_layer": {"layer_group_in_its_standard_setting": "p2_1/m11", "cell": {"a": 3.799, "b": 6.637, "gamma": 90.0}, "columns": ["element", "x", "y", "height_Å"], "atoms": [["Nb", 0.25, 0.2639, -2.165], ["Nb", 0.25, 0.8025, -0.693], ["Nb", 0.75, 0.1975, 0.693], ["Nb", 0.75, 0.7361, 2.165], ["O", 0.25, 0.3261, -3.8], ["O", 0.25, 0.9615, -2.198], ["O", 0.75, 0.2537, -1.456], ["O", 0.25, 0.5482, -1.3], ["O", 0.75, 0.8572, -0.223], ["O", 0.25, 0.1428, 0.223], ["O", 0.75, 0.4518, 1.3], ["O", 0.25, 0.7463, 1.456], ["O", 0.75, 0.0385, 2.198], ["O", 0.75, 0.6739, 3.8]], "relaxed_in": "r²SCAN+rVV10"}, "bulk_crystal": {"cell": {"a": 6.658, "b": 3.792, "c": 6.843, "beta": 90.36}, "sites": [["Nb", "2e", 0.1984, 0.25, 0.106], ["Nb", "2e", 0.734, 0.25, 0.3088], ["O", "2e", 0.0327, 0.25, 0.3223], ["O", "2e", 0.251, 0.25, 0.7914], ["O", "2e", 0.459, 0.25, 0.1729], ["O", "2e", 0.6712, 0.25, 0.5511], ["O", "2e", 0.8585, 0.25, 0.9682]], "relaxed_in": "r²SCAN+rVV10", "starting_structure": "a calculated one from the Materials Project"}}, "ground_state": {"method": "r²SCAN+rVV10", "program": "dft", "energy_above_hull_meV_per_atom": 68, "magnetic_order": "none"}, "notes_on_the_results": {"notes": ["The layer's gap comes out indirect, with its valence top at Y and its conduction bottom at Γ, but by under 0.1 eV, too little for the method to settle.", "In HSE06, by the DFT code, at the same positions and without spin–orbit coupling, the layer's gap is 4.40 eV, direct or nearly so. The crystal's gap in HSE06 is 4.09 eV.", "The remaining notes are on the crystal's structure and ground state.", "The crystal's relaxation moved far from the starting structure.", "The crystal lies 68 meV per atom above another structure of this formula, a measured one (COD 1528678) in space group C2/c."]}, "run_times": {"this_property": ["r²SCAN+rVV10 single point, 9 runs (14 atoms): from 9 s (96 k-points) to 14 s (24 k-points, cell with vacuum) on 4 vCPUs (AMD EPYC), summing to 99 s.", "r²SCAN+rVV10 single point (14 atoms, 96 k-points): 6 s on 16 vCPUs (AMD EPYC).", "r²SCAN+rVV10 relaxation in a fixed cell, 4 runs (14 atoms, 24 k-points, cell with vacuum): from 6 s (6 steps) to 14 s (5 steps) on 16 vCPUs, summing to 46 s.", "r²SCAN+rVV10 single point with band energies, 2 runs (14 atoms, 24 k-points, cell with vacuum): 8 s (bands at 22 k-points) and 12 s (bands at 53 k-points) on 16 vCPUs (AMD EPYC).", "HSE06 single point with band energies, 2 runs (14 atoms): 18 s (45 k-points, bands at 7 k-points) and 25 s (15 k-points, bands at 3 k-points, cell with vacuum) on 16 vCPUs (AMD EPYC).", "Together these used 37 vCPU-minutes."]}}